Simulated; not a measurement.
{"formula": "Sr2Mg6Ge3", "space_group": "P-62m", "property": "optical response and colour of a metal", "method": {"name": "r²SCAN", "program": "dft", "known_error": "In our tests on 21 metals, its reflectance near 633 nm missed the measured one by 4 percentage points in the median, but by 19 to 28 in copper, TiN and AuAl₂, and in an earlier test by 38 in VN."}, "notes": ["The spectrum is that of independent particles, without local fields or spin–orbit coupling. The free electrons' damping isn't calculated, but taken as 0.1 eV. The transitions between bands are smeared by 0.1 eV, and their lifetimes, which would smooth peaks and dips, are left out.", "A reflectance is a flat surface's at normal incidence, and the colour is that of its mirror reflection in daylight. They and ε are means over polarisations. The film is free-standing and has that mean ε, and the sunlight is AM1.5G. The sphere is far smaller than the wavelength, and a value for a range is a mean over photon energy. The dip is the lowest clear local minimum from 390 to 750 nm, and its place is only rough.", "The lowest plasmon is taken as the first energy at which ε₁ rises through zero with an ε₂ under 2, or under 5 if that zero is sharp. The strongest peak of energy loss can lie far higher. Over 8 eV ε₁ often grazes zero, so the plasmon can be many eV wide, and another zero could have counted. Its energy hasn't been tested against measurement."], "structure": {"cell": {"a": 8.333, "c": 4.543}, "sites": [["Sr", "2c", "1/3", "2/3", 0], ["Mg", "3f", 0.2052, 0, 0], ["Mg", "3g", 0.7031, 0, 0.5], ["Ge", "3g", 0.3727, 0, 0.5]], "relaxed_in": "r²SCAN", "starting_structure": "a calculated one from the Alexandria database"}, "values": {"unscreened_plasma_energy_of_free_electrons_eV": 2.41, "least_unscreened_plasma_energy_over_polarisations_eV": 1.81, "polarisation_of_plasmon_and_onset": "along c", "lowest_plasmon_eV": 12.2, "interband_onset_eV": null, "reflectance_percent": {"450 nm": 49, "550 nm": 48, "633 nm": 46, "650 nm": 45}, "permittivity_at_633_nm": {"ε1": 9.0, "ε2": 16}, "dip_in_reflectance": {"wavelength_nm": 650, "reflectance_percent": 45}, "interband_ε2": {"0.5 eV": 36, "0.75 eV": 17, "1 eV": 7.6, "1.25 eV": 13, "1.5 eV": 23, "2 eV": 17, "3 eV": 18, "5 eV": 3.9}, "colour_CIELAB": {"L*": 75, "a*": -4, "b*": -2, "C*": 4}, "sunlight_absorbed_by_an_opaque_piece_percent": 51, "daylight_through_a_10_nm_film_percent": 22, "width_of_hyperbolic_range_eV": 0.0, "absorption_of_a_small_sphere_in_water_um2_per_um3": {"400 to 700 nm": 12, "700 to 1350 nm": 4.4}, "mean_interband_ε2_from_800_to_2500_nm": 18}, "ground_state": {"method": "r²SCAN", "program": "dft", "energy_above_hull_meV_per_atom": 61, "magnetic_order": "none"}, "notes_on_the_results": {"notes": ["The free electrons' plasma energy is 2.41 eV (1.8 across c and 3.3 along c). The plasmon is given for light polarised along c, where the crystal conducts best. That polarisation's ε₁ first rises through zero at 0.81 eV, but with an ε₂ of 8.3 that is too damped to count as a plasmon. The lowest zero that is sharp, or has little loss, is the plasmon at 12.20 eV.", "Up to 8 eV, the mean ε₂ of the transitions between bands has local peaks of 38 at 0.6 eV, 22 at 1.5 eV and 22 at 2.4 eV. For light polarised along c, the ε₂ of the transitions between bands is already over 1 at 0.3 eV, the lowest energy that is looked at, so no onset is given. A clear window, in which it stays under 1 just above the plasmon, is looked for only where the plasmon lies under 5 eV.", "At 633 nm, depending on the polarisation, it reflects 46% across c and 44% along c, a contrast of 2 points.", "Between 0.5 and 5 eV, a small sphere of it in water absorbs with its most prominent peak at 0.88 eV, where its cross-section for each volume is 6.4 μm² per μm³ and ε is 0.52 + 12i for the polarisation that absorbs most. By 5 eV that cross-section has risen further, to 125. The sphere's plasmon needs ε₁ near −3.5 and a small ε₂.", "From 2.46 eV to 2.81 eV, ε₁ is negative for one polarisation and positive for another, and that is the widest of several such stretches. But to count as hyperbolic it has to be larger in size than ε₂ in both, and no such range is 0.05 eV wide. Within that stretch it comes nearest at 2.64 eV, where ε is −3.1 + 17i across c and 5.2 + 16i along c."]}, "run_times": {"this_property": ["r²SCAN single point with independent-particle optics (11 atoms, 270 k-points, 148 bands, k·p interpolation between the k-points): 1.8 min on 4 vCPUs (AMD EPYC)."]}}